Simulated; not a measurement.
{"formula": "ZrTa2N", "space_group": "P4/nmm", "property": "surface energy and work function", "of": {"face": "(0 0 1)", "termination": "ZrN, with Ta at 2.10 Å beneath it as cut"}, "method": {"name": "r²SCAN on a slab", "program": "dft", "known_error": "In our r²SCAN tests, work functions were 0.2 eV too low on average and up to 0.7 (37 faces of 16 crystals), and five elements' mean surface energies within 21% of measurement; compounds' are untested."}, "notes": ["The surface stress is rough: in our test on one face of a metal, it went from 0.8 to 1.9 N/m with the mesh and the thickness.", "The cut breaks 36.2 Zr–Zr (3.23 Å) and 18.1 Zr–N (2.22 Å) bonds per nm², for the two new faces together.", "The slab is bare and stoichiometric. A learned potential (PET-OMat) chose its cut and starting positions, from which r²SCAN relaxed it. A reconstruction may have been missed, and no other thickness was tried.", "The values leave out spin–orbit coupling."], "structure": {"origin_choice": 2, "cell": {"a": 3.323, "c": 11.156}, "sites": [["Zr", "2c", 0.25, 0.25, 0.0991], ["Ta", "2c", 0.25, 0.25, 0.4263], ["Ta", "2c", 0.25, 0.25, 0.7122], ["N", "2c", 0.25, 0.25, 0.8998]], "relaxed_in": "r²SCAN", "starting_structure": "a calculated one from the Alexandria database", "slab": {"atoms": 8, "thickness_A": 11.2, "surface_cell": {"a": 3.32, "b": 3.32, "gamma": 90.0}}}, "values": {"surface_energy_J_per_m2": 1.9, "work_function_eV": 2.89, "tensile_surface_stress_averaged_over_directions_N_per_m": 5.2, "outer_atoms_move_out_from_slab_middle_A": {"N": 0.06, "Zr": -0.15}}, "ground_state": {"method": "r²SCAN", "program": "dft", "energy_above_hull_meV_per_atom": 36, "magnetic_order": "none"}, "run_times": {"this_property": ["The learned potential PET-OMat, first guess at the structure, which DFT may not use (8 atoms): 7 s on 4 vCPUs (Intel Xeon).", "The learned potential PET-OMat, screening and relaxations of candidate slabs, 3 runs (at most 112 atoms): from 23 s (1 face) to 2.5 min (13 faces) on 16 vCPUs, summing to 3.6 min.", "r²SCAN relaxation in a fixed cell (8 atoms, 121 k-points, cell with vacuum, 5 steps): 10 s on 4 vCPUs (Intel Xeon 6975P-C).", "r²SCAN single point, 2 runs (8 atoms): 10 s (289 k-points, cell with vacuum) and 21 s (1,734 k-points) on 4 vCPUs.", "r²SCAN relaxation in a fixed cell, 2 runs (32 atoms, 44 k-points, cell with vacuum, 7 steps): 42 to 57 s each on 16 vCPUs (AMD EPYC).", "r²SCAN single point, 2 runs (32 atoms, 85 k-points, cell with vacuum): 34 to 44 s each on 16 vCPUs (AMD EPYC).", "r²SCAN single point, 2 runs (8 atoms): 35 s (1,700 k-points) and 48 s (1,785 k-points) on 4 vCPUs (AMD EPYC).", "Together these used 1.9 vCPU-hours.", "These runs were for 3 cuts of its faces together."]}}